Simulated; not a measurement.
{"formula": "La3BeVS7", "space_group": "P6_3", "property": "relaxed structure and formation energy", "method": {"name": "r²SCAN", "program": "dft", "known_error": "On compounds other than oxides and halides in our tests, it missed measured formation enthalpies by 0.06 eV per atom and volumes by 1.6% on average. Its competing phases and elements may have used one too. Put on one zero, their energies agreed within 0.13 meV per atom in nine of ten, but about one magnetic run in fifty ended in another state."}, "notes": ["A learned potential took the relaxation's first steps, and DFT finished it. No distortion of lower symmetry was looked for, except any that an order of spins or orbitals brings, so the crystal may be unstable against one.", "The hull is built from a list of measured and predicted phases of these elements, in the same method. Most of those were relaxed by a learned potential and then loosely by DFT, which in a few left the potential's cell as it was.", "In our tests the cohesive energies of 22 transition metals missed by 0.4 eV per atom on average, and a compound carries its elements' errors in proportion.", "A label such as S1 counts that element's sites, in the structure's order.", "Our list of phases has no other structure of this formula, so none was compared.", "r²SCAN can choose the wrong magnetic order, or give one to a crystal that really has none."], "caution": "Some of these results are doubtful; see the notes after them.", "structure": {"cell": {"a": 10.167, "c": 6.007}, "sites": [["La", "6c", 0.1419, 0.3908, 0], ["Be", "2b", "1/3", "2/3", 0.4137], ["V", "2a", 0, 0, 0.3001], ["S", "2b", "1/3", "2/3", 0.7634], ["S", "6c", 0.0799, 0.218, 0.5529], ["S", "6c", 0.1119, 0.5916, 0.2856]], "relaxed_in": "r²SCAN", "before_relaxation": {"source": "a calculated one from the Materials Project", "space_group": "P6_3", "cell": {"a": 10.195, "c": 5.949}, "sites": [["La", "6c", 0.137, 0.3885, 0], ["Be", "2b", "1/3", "2/3", 0.4135], ["V", "2a", 0, 0, 0.2697], ["S", "2b", "1/3", "2/3", 0.7667], ["S", "6c", 0.0761, 0.2174, 0.5207], ["S", "6c", 0.113, 0.5951, 0.2841]]}}, "values": {"formation_energy_eV_per_atom": -2.008, "energy_above_hull_meV_per_atom": 27, "cohesive_energy_eV_per_atom": 5.42, "band_gap_eV": 0.19, "gap_is_direct": false, "least_direct_gap_eV": 0.24, "density_g_per_cm3": 4.33, "volume_Å3_per_atom": 22.4, "magnetic_order": "ferromagnetic", "kind_of_order_is_decided_in_this_method": false, "net_moment_μB_per_formula_unit": 2.0, "dimensions_of_bonding": 3, "is_polar": true, "nearest_neighbours_Å": {"Be–S": 2.1, "V–S": 2.44, "La–S": 2.8}, "neighbours": {"La": "8 S (7 at 2.80 to 3.10 and 1 at 3.66 Å) and 1 Be at 3.52 Å [1 more S at 4.39 Å]", "Be": "4 S (1 at 2.10 and 3 at 2.13 Å) [BeS₄ tetrahedron]", "V": "6 S (3 at 2.44 and 3 at 2.47 Å) and 2 V at 3.00 Å [VS₆ octahedron, angles 86 to 94°]", "S1": "1 Be at 2.10 Å and 3 La at 2.87 Å", "S2": "2 V at 2.44 and 2.47 Å (75° apart) and 4 La (3 at 3.03 to 3.10 and 1 at 3.66 Å)", "S3": "1 Be at 2.13 Å and 3 La (1 at 2.80, 1 at 2.91 and 1 at 2.97 Å)"}, "shortest_distances_of_other_pairs_Å": {"La–V": 3.68}, "lowest_mixture_of_other_formulas": [{"formula": "La2S3", "space_group": "Pnma", "share_of_atoms": 0.417, "formation_energy_eV_per_atom": -2.517, "structure_is_from": "the Materials Project"}, {"formula": "LaVS3", "space_group": "Pnma", "share_of_atoms": 0.417, "formation_energy_eV_per_atom": -1.879, "structure_is_from": "the Materials Project"}, {"formula": "BeS", "space_group": "F-43m", "share_of_atoms": 0.167, "formation_energy_eV_per_atom": -1.222, "structure_is_from": "the Materials Project"}], "energy_above_that_mixture_meV_per_atom": 27}, "notes_on_the_results": {"notes": ["Through its 8 S, La shares faces with 2 La and 2 V, edges with 4 La and 1 Be, and corners with 6 La, 2 Be and 2 V. Through its 4 S, Be shares edges with 3 La, and corners with 6 La. Through its 6 S, V shares faces with 6 La and 2 V, and corners with 6 La.", "The formation energy is relative to double hcp La, hcp Be, bcc V and orthorhombic S₈.", "The relaxed crystal is itself among the listed phases, one from the Materials Project, and the Materials Project or the COD lists a sample in its space group.", "The magnetic order is undecided, since the lowest states are too close to rank with confidence.", "A distortion to a lower symmetry shifts atoms by up to 0.02 Å, which is averaged out in the structure that is given.", "The band gap is indirect, from a point near k = (0.01, 0.49, 0.37) to a point near k = (0.01, 0.03, 0.33). Both edges of the gap belong to the majority spin. The least direct gap within one spin lies at a point near k = (0.41, 0.06, 0.34). Here k is in the reciprocal axes of the conventional cell.", "Calculated moments can open a gap as narrow as this crystal's in one that is really a metal, as r²SCAN's do in TaSe₂, though a real gap may also be wider."]}, "run_times": {"relaxation_and_ground_state": ["The learned potential PET-OMat, first guess at the structure, which DFT may not use (24 atoms): 9 s on 4 vCPUs (Intel Xeon).", "r²SCAN single point (24 atoms, 36 k-points, spin-polarised): 79 s on 4 vCPUs (AMD EPYC).", "r²SCAN single point, 7 runs (spin-polarised): from 17 s (24 atoms, 45 k-points, light settings) to 3.9 min (48 atoms, 4×4×4 k-mesh, light settings) on 16 vCPUs, summing to 10 min.", "r²SCAN relaxation (24 atoms, 112 k-points, spin-polarised, 7 steps): 4.3 min on 16 vCPUs (AMD EPYC).", "r²SCAN single point, 18 runs: from 10 s (24 atoms, 112 k-points, light settings) to 3.6 min (48 atoms, 144 k-points, spin-polarised) on 16 vCPUs (AMD EPYC), summing to 26 min.", "r²SCAN relaxation, 5 runs (spin-polarised): from 67 s (24 atoms, 80 k-points, 2 steps) to 2.2 min (48 atoms, 24 k-points, 5 steps) on 16 vCPUs (AMD EPYC), summing to 8.4 min.", "r²SCAN single point with band energies, 3 runs (24 atoms, 80 k-points, spin-polarised): from 1.7 min (bands at 60 k-points) to 2.5 min (bands at 104 k-points) on 16 vCPUs (AMD EPYC), summing to 6.0 min.", "Together these used 15 vCPU-hours."]}}